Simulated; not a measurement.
{"material": "amorphous Si₀.₆Ca₀.₄O₁.₁₆N₀.₂₉ on SiGe", "family": "amorphous insulators on silicon, germanium and other cubic channels", "design": {"channel": "SiGe", "host": "Si", "guest": "Ca", "share": 0.4, "nitrogen": 0.2}, "what": "one periodic stack of amorphous Si₀.₆Ca₀.₄O₁.₁₆N₀.₂₉ and SiGe(001), with two interfaces", "formula": "Ca22Ge44N18O77Si77", "method": "A stack is periodic, with two abrupt interfaces on SiGe(001), and has no native oxide, interlayer, hydrogen or fixed charge. The insulator has just enough extra anions to take the electrons of the faces' cut bonds. The channel is an unstrained, ordered cell of eight atoms, and not a random alloy. The insulator was melted and quenched between the faces by the learned potential PET-MAD, with every mass set to 25 u, under restraints that keep the channel whole, its back bonds free of anions, the anions apart and the film unpolarised. Then r²SCAN relaxed it for up to about eight steps at one k-point, with the channel's inner planes held, and lined up the two sides by the potentials at their atoms. The insulator's edges are medians over 6 cells of the glass alone, which PET-MAD quenched and r²SCAN relaxed. They are from PBE0 with 1/ε∞ of exact exchange, in one snapshot of PET-MAD's zero-point and 300 K vibrations. The channel's edges are HSE06's at r²SCAN's lattice, with the valence edge raised as spin–orbit coupling raises r²SCAN's. The code is our DFT code, but for the channel's lattice and spin–orbit shift and the glass's ε∞, which are VASP's.", "check_against_measurements": {"summary": "This method failed its check, against internal photoemission from one group on 12 channels and photoemission from seven groups on silicon. Between channels, a change in the insulator's conduction edge over the channel's valence edge was 0.68 eV off (root mean square), where 0.5 was allowed and predicting no change gives 0.70. A change of insulator was 0.69 eV off for electrons, against 0.64, and 0.87 for holes, against 0.92. Without silica, both were about twice as far off as predicting no change. Against internal photoemission, the conduction edges of insulators other than silica lay 0.5 eV too low on silicon, on average, and 0.5 eV too high on germanium. Barriers for holes were 0.7 eV too high on average, and Al₂O₃'s and HfO₂'s on silicon 0.9 to 2.3 eV too high. Nine of the alloy channels weren't compared, SiGe among them. The channel's gap, which the barrier for electrons subtracts, is unchecked, as are the density, the permittivity and the bonds.", "properties": {}}, "caveats": ["The potential feels no long-range field, and it sets where the ions near the interface end up, and so the interface's dipole. Melting eight pairs again in r²SCAN moved their mean barriers by up to 0.7 eV, and the standard errors leave that out.", "A stack has a gap if r²SCAN gives it over 0.3 eV at its one k-point. The others are averaged in, and the mean is unsound if they are the majority.", "By our own rule, a cell is partly crystallised if its cations' strongest Bragg peak is over half a perfect crystal's. Glassy ones have 0.15 to 0.4 of it, and some lie between.", "The hybrid's gaps of these glasses can miss those of real films by about 2 eV either way. Silica's is 9.9 eV against a measured 8.9 (Afanas'ev and Stesmans, 2000)."], "this_stack": {"electron_barrier_ev": null, "hole_barrier_ev": null, "r2scan_gap_at_one_k_point_ev": 0.041}, "mean_of_all_stacks": {"electron_barrier_ev": null, "hole_barrier_ev": null, "percent_with_a_gap": 30.0}, "partly_crystallised": false, "strongest_bragg_peak_of_the_cations": 0.149, "mean_atom_of_the_channel_faces": {"bonds_to_insulator_anions": 1.812, "bonds_to_insulator_cations": 0.062, "bonds_along_the_face": 0.0, "share_with_under_four_bonds": 0.188}, "largest_force_left_ev_angstrom": 0.281, "quench_ps": 13.8, "structure_from_learned_potential": {"lattice_angstrom": [[11.106, 0.0, 0.0], [0.0, 11.106, 0.0], [0.0, 0.0, 33.781]], "sites_fractional": [["Si", 0.0098, 0.0156, 0.4047], ["Ge", 0.225, 0.2292, 0.4174], ["Si", 0.0144, 0.495, 0.4034], ["Ge", 0.1962, 0.7211, 0.4207], ["Si", 0.5045, 0.0088, 0.4137], ["Ge", 0.71, 0.2238, 0.4101], ["Si", 0.5098, 0.521, 0.42], ["Ge", 0.7152, 0.7266, 0.4183], ["Si", 0.1308, 0.3619, 0.3667], ["Ge", 0.3671, 0.1209, 0.3724], ["Si", 0.1153, 0.8693, 0.3698], ["Ge", 0.3737, 0.63, 0.3772], ["Si", 0.6061, 0.3808, 0.3725], ["Ge", 0.8716, 0.1314, 0.3677], ["Si", 0.6194, 0.8747, 0.3729], ["Ge", 0.8715, 0.628, 0.3731], ["Si", 0.0008, 0.251, 0.3268], ["Ge", 0.2465, 0.9943, 0.3296], ["Si", 0.9962, 0.7456, 0.3292], ["Ge", 0.2529, 0.5029, 0.3306], ["Si", 0.496, 0.2473, 0.3305], ["Ge", 0.7448, 0.9963, 0.3296], ["Si", 0.4986, 0.7503, 0.3315], ["Ge", 0.7441, 0.4981, 0.3312], ["Si", 0.1223, 0.125, 0.2877], ["Ge", 0.3778, 0.375, 0.2877], ["Si", 0.1223, 0.625, 0.2877], ["Ge", 0.3778, 0.875, 0.2877], ["Si", 0.6223, 0.125, 0.2877], ["Ge", 0.8778, 0.375, 0.2877], ["Si", 0.6223, 0.625, 0.2877], ["Ge", 0.8778, 0.875, 0.2877], ["Si", 0.0027, 0.0, 0.2466], ["Ge", 0.2472, 0.25, 0.2466], ["Si", 0.0027, 0.5, 0.2466], ["Ge", 0.2472, 0.75, 0.2466], ["Si", 0.5027, 0.0, 0.2466], ["Ge", 0.7472, 0.25, 0.2466], ["Si", 0.5027, 0.5, 0.2466], ["Ge", 0.7472, 0.75, 0.2466], ["Si", 0.1223, 0.375, 0.2055], ["Ge", 0.3778, 0.125, 0.2055], ["Si", 0.1223, 0.875, 0.2055], ["Ge", 0.3778, 0.625, 0.2055], ["Si", 0.6223, 0.375, 0.2055], ["Ge", 0.8778, 0.125, 0.2055], ["Si", 0.6223, 0.875, 0.2055], ["Ge", 0.8778, 0.625, 0.2055], ["Si", 0.0027, 0.25, 0.1644], ["Ge", 0.2472, 0.0, 0.1644], ["Si", 0.0027, 0.75, 0.1644], ["Ge", 0.2472, 0.5, 0.1644], ["Si", 0.5027, 0.25, 0.1644], ["Ge", 0.7472, 0.0, 0.1644], ["Si", 0.5027, 0.75, 0.1644], ["Ge", 0.7472, 0.5, 0.1644], ["Si", 0.1223, 0.125, 0.1233], ["Ge", 0.3778, 0.375, 0.1233], ["Si", 0.1223, 0.625, 0.1233], ["Ge", 0.3778, 0.875, 0.1233], ["Si", 0.6223, 0.125, 0.1233], ["Ge", 0.8778, 0.375, 0.1233], ["Si", 0.6223, 0.625, 0.1233], ["Ge", 0.8778, 0.875, 0.1233], ["Si", 0.0038, 0.0018, 0.0808], ["Ge", 0.2487, 0.2499, 0.0814], ["Si", 0.0098, 0.5001, 0.0842], ["Ge", 0.2509, 0.7484, 0.0822], ["Si", 0.5054, 0.0002, 0.0815], ["Ge", 0.7559, 0.2391, 0.0837], ["Si", 0.5058, 0.5006, 0.0827], ["Ge", 0.7482, 0.752, 0.0801], ["Si", 0.1322, 0.3852, 0.0418], ["Ge", 0.3888, 0.1366, 0.04], ["Si", 0.1212, 0.872, 0.0409], ["Ge", 0.3987, 0.6407, 0.0418], ["Si", 0.6311, 0.3682, 0.047], ["Ge", 0.8839, 0.1246, 0.0377], ["Si", 0.6294, 0.8859, 0.0384], ["Ge", 0.9016, 0.6362, 0.0444], ["Si", 0.9848, 0.2882, 0.0033], ["Ge", 0.2844, 0.9714, 0.0086], ["Si", 0.0363, 0.7287, 0.9959], ["Ge", 0.2578, 0.5288, 0.0026], ["Si", 0.5377, 0.2422, 0.9998], ["Ge", 0.7439, 0.0157, 0.9901], ["Si", 0.4851, 0.7911, 0.9963], ["Ge", 0.7808, 0.4842, 0.0145], ["Si", 0.7885, 0.748, 0.7547], ["Ca", 0.5368, 0.1905, 0.7343], ["Si", 0.181, 0.4114, 0.6469], ["O", 0.8501, 0.0433, 0.8194], ["Ca", 0.7476, 0.5072, 0.7128], ["N", 0.5734, 0.5015, 0.92], ["O", 0.972, 0.533, 0.588], ["O", 0.0499, 0.2779, 0.9594], ["Si", 0.7802, 0.163, 0.8023], ["O", 0.7758, 0.0173, 0.4873], ["Si", 0.8782, 0.3559, 0.8581], ["O", 0.016, 0.5068, 0.925], ["Si", 0.4521, 0.161, 0.5669], ["O", 0.6687, 0.7723, 0.7843], ["O", 0.1289, 0.9462, 0.62], ["O", 0.5927, 0.8213, 0.5572], ["O", 0.7043, 0.2888, 0.7099], ["Si", 0.4653, 0.6027, 0.8427], ["O", 0.1906, 0.761, 0.7935], ["Si", 0.8994, 0.9085, 0.8134], ["O", 0.3806, 0.8372, 0.7539], ["O", 0.8549, 0.2276, 0.7655], ["N", 0.0139, 0.3794, 0.8408], ["O", 0.8116, 0.8157, 0.842], ["O", 0.4864, 0.5288, 0.5995], ["Si", 0.5432, 0.0766, 0.6444], ["N", 0.7392, 0.2668, 0.4633], ["O", 0.2285, 0.5475, 0.6536], ["O", 0.5118, 0.1343, 0.5243], ["Ca", 0.5296, 0.804, 0.7095], ["O", 0.5749, 0.4533, 0.5284], ["O", 0.6316, 0.7, 0.623], ["O", 0.3771, 0.6358, 0.8789], ["Ca", 0.7081, 0.595, 0.5068], ["Ca", 0.6391, 0.3251, 0.6427], ["O", 0.4618, 0.9379, 0.4517], ["O", 0.115, 0.7067, 0.8684], ["O", 0.3931, 0.3217, 0.7563], ["O", 0.305, 0.1871, 0.5575], ["O", 0.1704, 0.8571, 0.5451], ["Si", 0.8182, 0.2019, 0.7185], ["Si", 0.4426, 0.4254, 0.9331], ["O", 0.0941, 0.4382, 0.7654], ["Ca", 0.0725, 0.6257, 0.7438], ["O", 0.9688, 0.7799, 0.9591], ["O", 0.3377, 0.5045, 0.9565], ["O", 0.365, 0.3711, 0.897], ["Si", 0.116, 0.9146, 0.6703], ["O", 0.5328, 0.948, 0.6664], ["N", 0.8964, 0.9359, 0.4217], ["O", 0.1132, 0.5733, 0.4303], ["Si", 0.2678, 0.6938, 0.6546], ["N", 0.453, 0.0599, 0.603], ["O", 0.5895, 0.1248, 0.4278], ["Si", 0.9177, 0.4729, 0.6305], ["O", 0.501, 0.2972, 0.5833], ["Si", 0.1579, 0.8145, 0.8395], ["O", 0.9385, 0.3977, 0.4305], ["O", 0.0378, 0.4032, 0.6461], ["Si", 0.9455, 0.6633, 0.566], ["Si", 0.926, 0.9746, 0.7282], ["Ca", 0.8537, 0.0537, 0.6376], ["O", 0.9256, 0.2216, 0.6881], ["Si", 0.6785, 0.5491, 0.8822], ["N", 0.8782, 0.3885, 0.9844], ["O", 0.4256, 0.4451, 0.4505], ["Ca", 0.2901, 0.1524, 0.6462], ["N", 0.8867, 0.8653, 0.7644], ["Si", 0.3756, 0.3595, 0.8481], ["Si", 0.0902, 0.7986, 0.5075], ["O", 0.1967, 0.0269, 0.6875], ["O", 0.541, 0.7323, 0.9547], ["Si", 0.7038, 0.7767, 0.5854], ["Si", 0.6645, 0.7847, 0.8328], ["Ca", 0.1174, 0.1222, 0.4997], ["O", 0.6448, 0.1288, 0.79], ["O", 0.7945, 0.1873, 0.5435], ["O", 0.8587, 0.4493, 0.5025], ["O", 0.4767, 0.1839, 0.6706], ["O", 0.7278, 0.7492, 0.7113], ["Ca", 0.3774, 0.4653, 0.711], ["Ca", 0.4092, 0.8243, 0.8966], ["Si", 0.122, 0.3744, 0.8073], ["Si", 0.4827, 0.4337, 0.5638], ["N", 0.3928, 0.222, 0.8323], ["O", 0.8584, 0.6219, 0.759], ["Ca", 0.5337, 0.2981, 0.4847], ["Si", 0.24, 0.3217, 0.5581], ["O", 0.4795, 0.3165, 0.9635], ["Si", 0.5297, 0.6004, 0.6418], ["Ca", 0.9247, 0.3459, 0.5559], ["O", 0.769, 0.7887, 0.4671], ["Ca", 0.2194, 0.9652, 0.7517], ["O", 0.2541, 0.7472, 0.6069], ["O", 0.0348, 0.8953, 0.831], ["O", 0.1891, 0.7562, 0.4729], ["N", 0.9664, 0.9221, 0.6827], ["O", 0.0312, 0.0497, 0.7495], ["Si", 0.3218, 0.7176, 0.7718], ["Si", 0.8726, 0.3494, 0.4696], ["Ca", 0.4569, 0.8475, 0.6097], ["O", 0.3645, 0.0938, 0.767], ["Si", 0.3318, 0.225, 0.7861], ["O", 0.8218, 0.3762, 0.6155], ["Si", 0.804, 0.1578, 0.4983], ["O", 0.1091, 0.1007, 0.4292], ["Si", 0.8671, 0.9054, 0.4689], ["N", 0.6128, 0.6477, 0.8511], ["O", 0.272, 0.8906, 0.8543], ["Ca", 0.4852, 0.0377, 0.8196], ["N", 0.5714, 0.503, 0.6765], ["N", 0.7998, 0.6857, 0.5611], ["N", 0.6204, 0.6078, 0.4391], ["O", 0.0122, 0.7594, 0.5967], ["O", 0.7971, 0.0529, 0.7188], ["N", 0.9915, 0.9054, 0.4967], ["O", 0.4811, 0.4578, 0.8378], ["O", 0.7859, 0.2607, 0.8378], ["N", 0.1709, 0.776, 0.6818], ["Si", 0.9575, 0.3829, 0.9386], ["Ca", 0.0851, 0.2456, 0.7273], ["Si", 0.6305, 0.6164, 0.9486], ["O", 0.6717, 0.5845, 0.9924], ["O", 0.8782, 0.5647, 0.6643], ["O", 0.2284, 0.3458, 0.6061], ["O", 0.3455, 0.4217, 0.5431], ["O", 0.2824, 0.614, 0.7422], ["N", 0.4188, 0.6946, 0.6595], ["Ca", 0.8493, 0.7618, 0.6575], ["O", 0.6278, 0.1371, 0.9874], ["O", 0.7894, 0.4801, 0.8629], ["Ca", 0.578, 0.9493, 0.5062], ["O", 0.9392, 0.2182, 0.4848], ["O", 0.6765, 0.1272, 0.6365], ["Ca", 0.2253, 0.4591, 0.4827], ["O", 0.15, 0.6393, 0.9869], ["O", 0.7415, 0.6407, 0.9176], ["Si", 0.1407, 0.8281, 0.5916], ["O", 0.5717, 0.8807, 0.8515], ["O", 0.1827, 0.2429, 0.79], ["O", 0.2316, 0.3276, 0.6819], ["O", 0.4193, 0.6652, 0.803], ["Ca", 0.9387, 0.6928, 0.9001], ["O", 0.0322, 0.6718, 0.5258], ["N", 0.1263, 0.3236, 0.5274], ["O", 0.7711, 0.8814, 0.6103], ["N", 0.3751, 0.8802, 0.9781], ["O", 0.8801, 0.3157, 0.9054], ["Ca", 0.1918, 0.5314, 0.8894], ["O", 0.2474, 0.4256, 0.8326]]}, "structure_after_r2scan": {"lattice_angstrom": [[11.106, 0.0, 0.0], [0.0, 11.106, 0.0], [0.0, 0.0, 33.781]], "sites_fractional": [["Si", 0.0105, 0.0134, 0.4048], ["Ge", 0.2274, 0.2321, 0.4206], ["Si", 0.0124, 0.4912, 0.4028], ["Ge", 0.1962, 0.7156, 0.4206], ["Si", 0.5058, 0.0042, 0.4102], ["Ge", 0.7103, 0.2232, 0.4084], ["Si", 0.5175, 0.5106, 0.4157], ["Ge", 0.7144, 0.7243, 0.4153], ["Si", 0.1321, 0.3596, 0.3673], ["Ge", 0.3652, 0.1236, 0.3725], ["Si", 0.1187, 0.8672, 0.3693], ["Ge", 0.373, 0.625, 0.376], ["Si", 0.612, 0.3767, 0.3683], ["Ge", 0.8705, 0.1314, 0.3668], ["Si", 0.6201, 0.8719, 0.3703], ["Ge", 0.8728, 0.6257, 0.3723], ["Si", 0.0016, 0.251, 0.3272], ["Ge", 0.2475, 0.9953, 0.3297], ["Si", 0.9966, 0.7456, 0.3293], ["Ge", 0.2498, 0.5004, 0.3301], ["Si", 0.4941, 0.2445, 0.3295], ["Ge", 0.7451, 0.9956, 0.3288], ["Si", 0.4966, 0.7483, 0.3307], ["Ge", 0.7464, 0.4982, 0.3296], ["Si", 0.1223, 0.125, 0.2877], ["Ge", 0.3778, 0.375, 0.2877], ["Si", 0.1223, 0.625, 0.2877], ["Ge", 0.3778, 0.875, 0.2877], ["Si", 0.6223, 0.125, 0.2877], ["Ge", 0.8778, 0.375, 0.2877], ["Si", 0.6223, 0.625, 0.2877], ["Ge", 0.8778, 0.875, 0.2877], ["Si", 0.0027, 0.0, 0.2466], ["Ge", 0.2472, 0.25, 0.2466], ["Si", 0.0027, 0.5, 0.2466], ["Ge", 0.2472, 0.75, 0.2466], ["Si", 0.5027, 0.0, 0.2466], ["Ge", 0.7472, 0.25, 0.2466], ["Si", 0.5027, 0.5, 0.2466], ["Ge", 0.7472, 0.75, 0.2466], ["Si", 0.1223, 0.375, 0.2055], ["Ge", 0.3778, 0.125, 0.2055], ["Si", 0.1223, 0.875, 0.2055], ["Ge", 0.3778, 0.625, 0.2055], ["Si", 0.6223, 0.375, 0.2055], ["Ge", 0.8778, 0.125, 0.2055], ["Si", 0.6223, 0.875, 0.2055], ["Ge", 0.8778, 0.625, 0.2055], ["Si", 0.0027, 0.25, 0.1644], ["Ge", 0.2472, 0.0, 0.1644], ["Si", 0.0027, 0.75, 0.1644], ["Ge", 0.2472, 0.5, 0.1644], ["Si", 0.5027, 0.25, 0.1644], ["Ge", 0.7472, 0.0, 0.1644], ["Si", 0.5027, 0.75, 0.1644], ["Ge", 0.7472, 0.5, 0.1644], ["Si", 0.1223, 0.125, 0.1233], ["Ge", 0.3778, 0.375, 0.1233], ["Si", 0.1223, 0.625, 0.1233], ["Ge", 0.3778, 0.875, 0.1233], ["Si", 0.6223, 0.125, 0.1233], ["Ge", 0.8778, 0.375, 0.1233], ["Si", 0.6223, 0.625, 0.1233], ["Ge", 0.8778, 0.875, 0.1233], ["Si", 0.0042, 0.9989, 0.081], ["Ge", 0.2483, 0.2499, 0.0814], ["Si", 0.0072, 0.5016, 0.0838], ["Ge", 0.2505, 0.7488, 0.0814], ["Si", 0.5022, 0.0012, 0.0812], ["Ge", 0.7521, 0.2424, 0.0835], ["Si", 0.503, 0.5016, 0.0824], ["Ge", 0.7485, 0.7512, 0.0804], ["Si", 0.1295, 0.3837, 0.0414], ["Ge", 0.3834, 0.1338, 0.0389], ["Si", 0.1168, 0.8685, 0.0393], ["Ge", 0.3942, 0.6373, 0.0394], ["Si", 0.6257, 0.3692, 0.0458], ["Ge", 0.8914, 0.132, 0.0386], ["Si", 0.6186, 0.8754, 0.0381], ["Ge", 0.8948, 0.6325, 0.0427], ["Si", 0.9854, 0.2924, 0.0012], ["Ge", 0.2818, 0.9654, 0.0076], ["Si", 0.0281, 0.7252, 0.9944], ["Ge", 0.2482, 0.5275, 0.0014], ["Si", 0.5306, 0.2412, 0.0], ["Ge", 0.7312, 0.0279, 0.0025], ["Si", 0.4766, 0.7857, 0.9931], ["Ge", 0.774, 0.4815, 0.0126], ["Si", 0.7675, 0.741, 0.7484], ["Ca", 0.5106, 0.1603, 0.7322], ["Si", 0.1665, 0.3795, 0.6415], ["O", 0.832, 0.0235, 0.8187], ["Ca", 0.7428, 0.4759, 0.7111], ["N", 0.5568, 0.4938, 0.9173], ["O", 0.9556, 0.5321, 0.5889], ["O", 0.0438, 0.2789, 0.9565], ["Si", 0.7522, 0.1388, 0.8036], ["O", 0.7704, 0.0135, 0.4837], ["Si", 0.8512, 0.332, 0.8579], ["O", 0.9954, 0.5002, 0.9205], ["Si", 0.4331, 0.1426, 0.5603], ["O", 0.6468, 0.7602, 0.7782], ["O", 0.1308, 0.9304, 0.6194], ["O", 0.5781, 0.805, 0.5549], ["O", 0.6705, 0.268, 0.7093], ["Si", 0.4463, 0.5831, 0.8369], ["O", 0.1707, 0.734, 0.79], ["Si", 0.8802, 0.89, 0.8092], ["O", 0.3545, 0.8133, 0.7484], ["O", 0.8205, 0.2096, 0.7673], ["N", 0.9858, 0.3527, 0.839], ["O", 0.7926, 0.7939, 0.8362], ["O", 0.4771, 0.4989, 0.5998], ["Si", 0.5171, 0.0635, 0.6387], ["N", 0.7343, 0.2652, 0.4614], ["O", 0.2118, 0.5168, 0.647], ["O", 0.5038, 0.1115, 0.5198], ["Ca", 0.5093, 0.7891, 0.7055], ["O", 0.5564, 0.4462, 0.5254], ["O", 0.615, 0.6777, 0.6186], ["O", 0.3603, 0.6234, 0.873], ["Ca", 0.694, 0.5813, 0.5039], ["Ca", 0.6122, 0.3118, 0.6406], ["O", 0.4639, 0.9302, 0.4477], ["O", 0.1014, 0.6951, 0.8671], ["O", 0.3701, 0.2982, 0.7541], ["O", 0.2924, 0.1793, 0.5438], ["O", 0.1622, 0.8497, 0.5438], ["Si", 0.7952, 0.1994, 0.7196], ["Si", 0.4289, 0.4166, 0.9321], ["O", 0.074, 0.4216, 0.7664], ["Ca", 0.0468, 0.5978, 0.7352], ["O", 0.9577, 0.773, 0.9574], ["O", 0.3243, 0.4983, 0.9546], ["O", 0.3503, 0.3568, 0.8971], ["Si", 0.1049, 0.8876, 0.669], ["O", 0.5121, 0.9339, 0.6605], ["N", 0.8944, 0.9334, 0.4193], ["O", 0.106, 0.5742, 0.4298], ["Si", 0.2467, 0.6642, 0.6492], ["N", 0.4235, 0.0461, 0.5978], ["O", 0.5931, 0.1192, 0.4228], ["Si", 0.9101, 0.4587, 0.6306], ["O", 0.4836, 0.2782, 0.5756], ["Si", 0.1414, 0.7946, 0.8349], ["O", 0.9355, 0.3968, 0.4304], ["O", 0.0252, 0.3657, 0.6312], ["Si", 0.9318, 0.6563, 0.5638], ["Si", 0.9122, 0.9653, 0.724], ["Ca", 0.8157, 0.025, 0.6375], ["O", 0.9007, 0.2623, 0.6954], ["Si", 0.6585, 0.5353, 0.8778], ["N", 0.8721, 0.3844, 0.9832], ["O", 0.4427, 0.4247, 0.4443], ["Ca", 0.2659, 0.119, 0.6465], ["N", 0.8652, 0.8583, 0.7595], ["Si", 0.3544, 0.3412, 0.8482], ["Si", 0.0839, 0.792, 0.5065], ["O", 0.193, 0.9864, 0.6894], ["O", 0.5318, 0.7255, 0.9516], ["Si", 0.6885, 0.7575, 0.5829], ["Si", 0.6453, 0.7648, 0.827], ["Ca", 0.1159, 0.1285, 0.4996], ["O", 0.6198, 0.0993, 0.7893], ["O", 0.7806, 0.1828, 0.5407], ["O", 0.8557, 0.4437, 0.5023], ["O", 0.4536, 0.1677, 0.6669], ["O", 0.7129, 0.7523, 0.7044], ["Ca", 0.3591, 0.4403, 0.7088], ["Ca", 0.3906, 0.8092, 0.8919], ["Si", 0.1007, 0.355, 0.8081], ["Si", 0.4659, 0.4188, 0.5608], ["N", 0.3714, 0.2043, 0.8319], ["O", 0.8358, 0.6133, 0.7523], ["Ca", 0.5247, 0.2845, 0.4831], ["Si", 0.2274, 0.3099, 0.5557], ["O", 0.4692, 0.3114, 0.9635], ["Si", 0.5152, 0.5831, 0.6393], ["Ca", 0.9043, 0.336, 0.5586], ["O", 0.7602, 0.7874, 0.4641], ["Ca", 0.1952, 0.9464, 0.7552], ["O", 0.2371, 0.72, 0.6016], ["O", 0.0177, 0.8743, 0.8254], ["O", 0.1872, 0.7444, 0.4736], ["N", 0.9554, 0.9089, 0.6792], ["O", 0.0138, 0.0436, 0.7455], ["Si", 0.2983, 0.6922, 0.7662], ["Si", 0.8694, 0.3443, 0.4692], ["Ca", 0.438, 0.831, 0.6055], ["O", 0.3422, 0.0737, 0.7672], ["Si", 0.3113, 0.206, 0.786], ["O", 0.7953, 0.3827, 0.6171], ["Si", 0.7959, 0.1533, 0.4958], ["O", 0.1072, 0.098, 0.4288], ["Si", 0.8607, 0.9009, 0.4664], ["N", 0.5953, 0.6256, 0.8437], ["O", 0.2569, 0.8749, 0.8467], ["Ca", 0.4575, 0.0159, 0.8196], ["N", 0.5584, 0.4935, 0.6765], ["N", 0.7872, 0.6761, 0.5558], ["N", 0.6218, 0.6042, 0.4346], ["O", 0.9952, 0.7597, 0.5922], ["O", 0.7919, 0.0518, 0.7102], ["N", 0.9839, 0.8937, 0.4941], ["O", 0.4593, 0.4371, 0.8355], ["O", 0.7578, 0.2324, 0.8404], ["N", 0.1405, 0.7404, 0.6742], ["Si", 0.9424, 0.376, 0.9362], ["Ca", 0.0686, 0.2386, 0.7289], ["Si", 0.6197, 0.6086, 0.9446], ["O", 0.6714, 0.5802, 0.9872], ["O", 0.8986, 0.5421, 0.6689], ["O", 0.2316, 0.3072, 0.6046], ["O", 0.325, 0.4203, 0.5429], ["O", 0.2571, 0.5909, 0.7355], ["N", 0.399, 0.6729, 0.6551], ["Ca", 0.851, 0.7392, 0.6554], ["O", 0.6258, 0.1396, 0.9851], ["O", 0.764, 0.4555, 0.8603], ["Ca", 0.5759, 0.9311, 0.5033], ["O", 0.9327, 0.2107, 0.4826], ["O", 0.6487, 0.1163, 0.6286], ["Ca", 0.162, 0.5003, 0.4984], ["O", 0.1404, 0.635, 0.9837], ["O", 0.7238, 0.633, 0.9109], ["Si", 0.1307, 0.8152, 0.5899], ["O", 0.5523, 0.8577, 0.8474], ["O", 0.1626, 0.2252, 0.7905], ["O", 0.2043, 0.3033, 0.6798], ["O", 0.399, 0.6349, 0.7956], ["Ca", 0.9241, 0.6886, 0.8984], ["O", 0.0287, 0.6591, 0.5244], ["N", 0.1029, 0.3254, 0.5302], ["O", 0.7568, 0.8575, 0.6093], ["N", 0.3686, 0.8762, 0.9755], ["O", 0.8606, 0.3012, 0.9058], ["Ca", 0.18, 0.523, 0.8898], ["O", 0.2228, 0.4059, 0.8345]]}, "definitions": "The barrier for holes is the channel's valence edge less the insulator's, and that for electrons is the insulator's conduction edge less the channel's. By our own rule, the glass's valence edge passes over one filled level for every 20 anions, which in oxides usually puts it 0.2 to 0.7 eV under the highest, and with nitrogen can put it further. Its conduction edge passes over up to as many empty levels that are spread over fewer than ten atoms.", "notes_on_the_results": {"why_null": "Most of this design's stacks have no gap, so charge can cross their interfaces and pin the line-up. The mean barriers are left null, as are those of each stack with no gap."}, "run_times": ["r²SCAN and HSE06 on the channel's crystal in our DFT code (8 atoms): 40 s on 16 vCPUs (AMD EPYC).", "melt, quench and vibrations of the glass with PET-MAD, 6 runs (118 atoms): 1,782 to 1,885 s each on 4 vCPUs (AMD EPYC).", "r²SCAN relaxation of the glass in our DFT code, 6 runs (118 atoms): 143 to 249 s each on 16 vCPUs (AMD EPYC, Intel Xeon).", "levels of the glass in our DFT code, once with HSE06 and twice with dielectric-dependent PBE0, 6 runs (118 atoms): 214 to 504 s each on 16 vCPUs (AMD EPYC, Intel Xeon).", "melt and quench of the insulator on the channel with PET-MAD, 10 runs (238 atoms): 566 to 3,839 s each on 16 vCPUs (AMD EPYC, Intel Xeon).", "r²SCAN relaxation of the stack in our DFT code, 10 runs (238 atoms): 177 to 350 s each on 16 vCPUs (AMD EPYC, Intel Xeon)."]}